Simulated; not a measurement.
{"formula": "Ti3Ir", "space_group": "Pm-3n", "property": "a calculation that gave no result", "of": "the elastic constants, and the bulk, shear and Young's moduli, in a hybrid", "method": {"name": "small strains in a hybrid, starting from the crystal as relaxed in HSEsol", "program": "dft", "in_general": "The crystal is strained slightly along each independent direction, in the hybrid that relaxed it and its own magnetic order. Each cell's atoms are relaxed on a coarse k-mesh, and r²SCAN's change of stress on a fine one corrects for that, except in a magnetic or correlated insulator, or where a strain nearly closes r²SCAN's gap. The moduli are Hill's means at 0 K. The DFT code relaxes the crystal and each strained cell's atoms, and gives the stresses. Our own scripts combine them and fit the constants."}, "notes": ["Its times may leave out other runs that it had begun."], "structure": {"cell": {"a": 4.952}, "sites": [["Ti", "6c", 0.25, 0, 0.5], ["Ir", "2a", 0, 0, 0]], "relaxed_in": "HSEsol", "starting_structure": "a measured one from the Crystallography Open Database"}, "notes_on_the_results": {"notes": ["The electrons did not reach self-consistency."]}, "run_times": {"this_calculation": ["r²SCAN relaxation in a fixed cell for the elastic constants, 2 runs (8 atoms, 14×14×14 k-mesh, spin-polarised): 23 s (1 step) and 2.7 min (4 steps) on 16 vCPUs (AMD EPYC).", "r²SCAN relaxation in a fixed cell for the elastic constants, with its SCF unconverged, 4 runs (8 atoms, 14×14×14 k-mesh, spin-polarised): 4.5 to 10 min each on 16 vCPUs (AMD EPYC), summing to 30 min.", "Together these used 8.9 vCPU-hours."]}}